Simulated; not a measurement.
{"formula": "NiP4O11", "space_group": "P2_1/c", "property": "refractive index and optical absorption", "method": {"name": "r²SCAN+U by independent particles, moved to HSE06's gap, without excitons, local fields, phonons or spin–orbit coupling", "program": "dft", "known_error": "We have no test on magnets, and in our tests on 54 other crystals with direct gaps over 1.2 eV, it missed the refractive index measured below the gap by 3% on average."}, "notes": ["In a magnet one shift for all transitions is crude, and those within an ion's own shell, which colour many such crystals, are missing.", "The onsets share the error of HSE06's gap. In our tests on 44 magnetic insulators of 3d metals, HSE06 missed the measured gap, mostly an edge of absorption, by 0.7 eV on average, and was usually too wide.", "Coordinates of k are in the reciprocal axes of the conventional cell.", "The remaining notes are on the crystal's structure and ground state.", "A crystal with this formula and space group has been made, but this one began from another, predicted structure, and needn't have the same arrangement of atoms.", "In our tests on oxides of divalent Mn or Ni, the gap in r²SCAN with a U was mostly too narrow, by up to 1.8 eV.", "r²SCAN+U can choose the wrong magnetic order, or give one to a crystal that really has none."], "caution": "Some of these results are doubtful; see the notes after them.", "values": {"refractive_index_at_long_wavelengths": 1.58, "electronic_permittivity": 2.51, "refractive_index_at_589_nm": 1.6, "refractive_index_at_589_nm_by_polarisation": {"along b": 1.58, "nearly perpendicular to the ab plane": 1.59, "at 5° from a": 1.62}, "birefringence_at_long_wavelengths": 0.038, "birefringence_at_589_nm": 0.039, "abbe_number": 76, "onset_of_direct_absorption_at_1_per_μm_eV": 6.9, "onset_above_band_gap_eV": 0.87, "onset_of_direct_absorption_at_10_per_μm_eV": 8.1, "direct_absorption_at_589_nm_per_μm": 0, "efficiency_of_an_ideal_solar_cell_0.5_μm_thick_by_direct_absorption_percent": 0.0}, "structure": {"cell": {"a": 5.301, "b": 22.273, "c": 7.4, "beta": 110.57}, "sites": [["Ni", "4e", 0.0048, 0.1145, 0.3694], ["P", "4e", 0.3041, 0.0718, 0.8084], ["P", "4e", 0.3191, 0.6782, 0.5524], ["P", "4e", 0.3906, 0.6952, 0.9683], ["P", "4e", 0.3989, 0.036, 0.2066], ["O", "4e", 0.0664, 0.0759, 0.6333], ["O", "4e", 0.0802, 0.6549, 0.3999], ["O", "4e", 0.1812, 0.6838, 0.0525], ["O", "4e", 0.2124, 0.0451, 0.311], ["O", "4e", 0.2262, 0.0452, 0.9767], ["O", "4e", 0.2469, 0.6936, 0.7341], ["O", "4e", 0.3415, 0.5669, 0.2513], ["O", "4e", 0.3556, 0.1618, 0.4801], ["O", "4e", 0.4276, 0.1356, 0.8812], ["O", "4e", 0.4471, 0.5364, 0.7049], ["O", "4e", 0.4621, 0.7337, 0.4999]], "relaxed_in": "r²SCAN+U (U = 2.4 eV on Ni)", "starting_structure": "a calculated one from the Materials Project"}, "ground_state": {"method": "r²SCAN+U", "program": "dft", "energy_above_hull_meV_per_atom": 0, "magnetic_order": "ferromagnetic", "kind_of_order_is_decided_in_this_method": false}, "notes_on_the_results": {"notes": ["Every transition is moved up by 1.09 eV, which makes the least direct gap 6.03 eV, as in HSE06. That is also its band gap.", "The transition across r²SCAN+U's least direct gap, at the zone-boundary point k = (0.5, 0, 0), is forbidden or nearly so: its Kane energy 2|p|²/m is under 0.01 eV. The first transition at that point whose mean Kane energy is 1 eV or more lies 2.19 eV higher.", "Direct absorption that is under 1 per μm, but can still matter in a thick piece, begins at the least direct gap of 6.03 eV.", "Some polarisation reaches 1 per μm at 6.46 eV, but from 6.68 to 6.88 eV none does, and only at 7.29 eV do they all. The first polarisation lies at 27° from c and the last perpendicular to the bc plane, 65° apart. In between, the strongest absorption falls back to 0.47 per μm, at 6.78 eV.", "Up to 13 eV, the mean ε₂, smoothed by 0.1 eV, has peaks of 0.45 at 8.2 eV and 3.0 at 11.1 eV.", "A weaker band lies below the main absorption, and the onset at 1 per μm may be either's.", "The remaining notes are on the crystal's structure and ground state.", "The magnetic order is undecided, since the lowest states are too close to rank with confidence."]}, "run_times": {"this_property": ["HSE06 single point with band energies (64 atoms, 10 k-points, bands at 7 k-points, spin-polarised): 2.2 min on 32 vCPUs (Intel Xeon).", "r²SCAN+U single point with independent-particle optics (64 atoms, 48 k-points, 24-point k-mesh for the optics, 412 bands, k·p interpolation between the k-points, spin-polarised): 3.3 min on 16 vCPUs (Intel Xeon).", "r²SCAN+U single point with independent-particle optics (64 atoms, 48 k-points, 1 k-point for the optics, 135 empty bands, spin-polarised): 3.4 min on 16 vCPUs (AMD EPYC).", "Together these used 3.0 vCPU-hours."]}}